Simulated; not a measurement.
{"formula": "CsH", "space_group": "Fm-3m", "property": "the formation energy and the cohesive energy", "method": {"name": "the RPA on formation and cohesion, starting from the crystal as relaxed in r²SCAN+rVV10", "program": "VASP 6.6.1", "as_run": ["VASP calculated the energy by the RPA, with exact exchange, on r²SCAN's orbitals, for the structure that r²SCAN+rVV10 relaxed, and moved no atom."], "by_quantity": ["formation energy: RPA"], "in_general": "Exact exchange plus correlation in the random-phase approximation (RPA), on r²SCAN's orbitals, for the relaxed crystal, its elements and most free atoms, without vibrations. It takes metals and magnets. In our tests it missed 41 measured formation enthalpies by 0.05 eV per atom on average, and r²SCAN by 0.07. Twelve light insulators' cohesive energies were 0.1 to 0.4 eV per atom below the measurements in Goldzak et al. (2022). VASP gives the exchange and correlation energies. In a second check, our DFT code repeats them for the crystal and most elements, but no free atom. Our own scripts combine and extrapolate runs with several cutoffs, k-meshes, boxes and frozen cores.", "caveats": ["The error is judged from the changes with the k-mesh and from tests against a second program. It leaves out the RPA's own error.", "The RPA's orbitals, r²SCAN's and not PBEsol's, were chosen here partly because they matched measured energies and volumes slightly better, in tests that may have included this crystal."]}, "notes": ["VASP calculated the energy by the RPA, with exact exchange, on r²SCAN's orbitals, for the structure that r²SCAN+rVV10 relaxed, and moved no atom.", "The error is judged from the changes with the k-mesh and from tests against a second program. It leaves out the RPA's own error. Between two forms of one formula the elements cancel, which usually leaves an error of 0.01 to 0.025 eV per atom. The calculations went as far as 125 k-points for CsH."], "values": {"formation_energy_by_the_RPA_in_eV_per_atom": -0.28, "cohesive_energy_by_the_RPA_in_eV_per_atom": null}, "structure": {"cell": {"a": 6.285}, "sites": [["Cs", "4a", 0, 0, 0], ["H", "4b", 0.5, 0.5, 0.5]], "relaxed_in": "r²SCAN+rVV10", "starting_structure": "a measured one from the Crystallography Open Database"}, "notes_on_the_results": {"notes": ["Formation energy by the RPA: −0.28 ± 0.03 eV per atom, from bcc Cs (space group Im-3m) and H₂ molecules, whose energies were found beforehand. Solid Cs is as r²SCAN+rVV10 relaxed it.", "r²SCAN+rVV10 itself gives a formation energy of −0.294 eV per atom.", "There is no cohesive energy by the RPA, since this set-up has no energy for a free atom of Cs. r²SCAN+rVV10 itself gives a cohesive energy of 1.85 eV per atom."], "on_the_method": {"uncertainty_of_the_calculation": {"formation energy": "0.03 eV per atom"}}}, "run_times": {"this_calculation": ["Choice of k-meshes: 2 s on 4 vCPUs (AMD EPYC).", "VASP, r²SCAN ground state, 4 runs (2 atoms): from 9 s (5×5×5 k-mesh) to 20 s (864 k-points) on 16 vCPUs, summing to 53 s.", "VASP, RPA@r²SCAN total energy with its ground state (2 atoms, 4×4×4 k-mesh, 400 eV cutoff, all bands, 267 eV response cutoff): 3.4 min on 16 vCPUs (Intel Xeon).", "VASP, RPA@r²SCAN total energy at reduced cutoffs with its ground state, 2 runs (2 atoms, 320 eV cutoff, bands to 220 eV, 150 eV response cutoff): 41 s (4×4×4 k-mesh) and 87 s (5×5×5 k-mesh) on 16 vCPUs.", "Together these used 1.7 vCPU-hours."]}}